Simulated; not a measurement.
{"formula": "TiFeCo2", "space_group": "P4/mmm", "property": "orbital make-up of the electronic states", "method": {"name": "r²SCAN, with Löwdin's projections of the states", "program": "our DFT code", "known_error": "In our tests on 61 crystals, our DFT code and VASP agreed within 0.05 eV on a centre and 1 point on a share nine times in ten, but another choice of orbitals often changes a share by 10 to 60% of itself, and typically moves a centre by 0.1 eV, or by 0.3 for an early metal's d and 0.7 for a metal's p."}, "notes": ["Our DFT code projects the states on free atoms' orbitals, made orthogonal by Löwdin's method, and our own script averages over energy, so counts and shares are approximate.", "A shell's centre is the mean energy of the middle 80% of its filled states, over all its element's atoms, and its marks are the means around their 10% and 90% points. Its count includes its share of the bonds, so a formally empty shell has one too.", "Energies are from the Fermi level, and states are counted down to −12 eV, or −17 for Ti 3d. A shell may have gaps between its marks, so its centre is a mean and needn't be a level. Weight in a distant band can pull a mark far out, and the centre too.", "Densities of states are of both spins, and are converged to about 5%, except beside narrow peaks and in dips. Those at the Fermi level are averaged over about 0.1 eV, so beside a steep edge they take in its tail.", "The rest of the states lies in shells that aren't named, such as most elements' outer s, or in no orbital, as between the atoms. Most metals' empty p shells aren't projected on, so their neighbours' counts and shares take in part of that weight.", "The remaining notes are on the crystal's structure and ground state.", "r²SCAN puts the magnetic metals Cr, Fe and Co too low in energy beside many of their compounds, so one that has been made can seem unstable, most of all where that element is among its competing phases.", "r²SCAN can give a metal moments that are too large, or that the real one lacks, and can choose the wrong order."], "caution": "The crystal's structure or ground state is in some doubt; see the notes after the results.", "values": {"filled_shells": {"Ti 3d": {"electrons_per_atom": 3.0, "centre_eV": -2.69, "lower_mark_eV": -4.9, "upper_mark_eV": -0.5}, "Fe 3d": {"electrons_per_atom": 6.6, "centre_eV": -3.71, "lower_mark_eV": -5.3, "upper_mark_eV": -1.8}, "Co 3d": {"electrons_per_atom": 7.8, "centre_eV": -2.9, "lower_mark_eV": -4.6, "upper_mark_eV": -1.6}}, "states_at_the_fermi_level_per_eV_per_atom": 0.58, "mean_states_per_eV_per_atom_in_ranges_from_the_fermi_level": {"−1.5 to 0 eV": 0.43, "−0.3 to 0 eV": 0.47, "0 to 0.3 eV": 0.67, "0 to 1.5 eV": 1.38}, "shares_at_the_fermi_level_percent": {"Ti 3d": 43, "Fe 3d": 21, "Co 3d": 19, "the rest": 17}, "states_at_the_fermi_level_per_eV_per_atom_of_its_element": {"Ti 3d": 0.99, "Fe 3d": 0.49, "Co 3d": 0.22}}, "structure": {"cell": {"a": 4.11, "c": 2.914}, "sites": [["Ti", "1a", 0, 0, 0], ["Fe", "1c", 0.5, 0.5, 0], ["Co", "2e", 0, 0.5, 0.5]], "relaxed_in": "r²SCAN", "starting_structure": "a calculated one from the Alexandria database"}, "ground_state": {"method": "r²SCAN", "program": "our DFT code", "energy_above_hull_meV_per_atom": 57, "magnetic_order": "ferromagnetic"}, "notes_on_the_results": {"notes": ["Within 1.5 eV of the Fermi level the density of states, per eV and atom and averaged over about 0.1 eV, is highest (2.24) at +1.15 eV. Within 1.5 eV of the Fermi level it is lowest (0.25) at −0.60 eV.", "The remaining notes are on the crystal's structure and ground state.", "The crystal's relaxation moved far from the starting structure.", "Another structure of this formula, one built by analogy with a form of TiMnCo₂, in space group Fm-3m, lies 51 meV per atom below the crystal."]}, "run_times": {"this_property": ["Our DFT code, r²SCAN single point with density of states (4 atoms, 972 k-points, 5,632-point k-mesh for the density of states, spin-polarised): 69 s on 4 vCPUs (Intel Xeon)."]}}